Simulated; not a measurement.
{"material": "Zn on c-BN(110)", "family": "contacts to nitride semiconductors", "design": {"semiconductor": "c-BN", "face": "(110)", "contact": "Zn"}, "name": "Zn on c-BN(110)", "semiconductor": "c-BN", "semiconductor_face": "(110)", "contact": "Zn", "contact_structure": "hcp", "contact_space_group": "P6_3/mmc", "spin": "none, so any magnetic order is left out", "terminating_element": null, "segregated_element": null, "method": "Periodic cells of alternating semiconductor and contact, each with two interfaces and its own orientation of the contact, which takes the strain. The learned potential PET-MAD chose each cell's endings and arrangement. Our DFT code then relaxed all but the semiconductor's middle in r²SCAN (PAW, 480 eV). A barrier joins r²SCAN's Fermi level to the bulk's HSE06 band edges through the electrostatic potential in that middle, with spin–orbit coupling in the valence edge. It and the interface energy are means of the cell's two interfaces. The interface energy is against the bulk semiconductor and the strained contact, whose strain energy is the learned potential's, at the chemical potentials given, which are in the middle of any range that is left free, and against the pure element for any added atoms. That with no reservoir has each cell at the potentials that favour it least, of those that the two crystals allow. A relaxation has settled once its forces are under 0.12 eV/Å and the next step promises under 0.03 eV, or once they are under 0.35 eV/Å and two steps have gained under 0.03 eV.", "check_against_measurements": {"summary": "This method failed its comparison with measurements on such contacts. Against published electron barriers of 13 contacts on GaN and AlN, it was 1.16 eV off (root mean square), though studies of n-type and p-type layers differ by more than that among themselves. Within one study, the difference between two contacts was 1.00 eV off, which is worse than the 0.42 eV of predicting none. AlGaN₂, BN, most compounds and interface energies are unchecked. That comparison came before the search was made to favour stoichiometric faces, and a rerun of most of its cases was still worse than predicting none. The calculated gaps of GaN and AlN are 3.15 and 5.61 eV, against a measured 3.43 (Liu et al., MRS Proceedings) and 6.02 (Physical Review B 82, 075208, 2010). So these values are this method's, and aren't known to be a real contact's.", "properties": {}}, "notes": ["every interface is clean and at 0 K; the search lets the outer 3 to 4 Å of each crystal mix, which for a reactive metal can take up most or all of the contact, as that may be only 11 Å thick", "the search is short and can miss the lowest arrangement, and the barriers have no image lowering or band bending", "the k-mesh is shifted to leave out the zone's centre, so states at a band's very edge aren't sampled; a negative barrier means that the Fermi level lies in the band, and its size is rough", "VASP supplied the band edges' small steps from the k-mesh to the true extrema, and the spin–orbit shift", "in choosing the cells, any more or less N than a stoichiometric face has was priced at whichever end of the semiconductor's range of chemical potentials favours it least"], "caution": "Some of these results are doubtful; see the notes after them.", "electron_barrier_eV": 2.06, "hole_barrier_eV": 3.72, "hse06_band_gap_eV": 5.78, "interface_energy_J_per_m2": 3.35, "interface_energy_with_no_reservoir_J_per_m2": 3.35, "values_are": "means over the cells", "cells_without_a_result": 0, "barrier_standard_error_eV": 0.19, "barrier_standard_error_is": "from the 0.27 eV by which such a contact's cells usually scatter", "chemical_potentials_against_the_elements_eV": {"B": -1.32, "N": -1.32, "Zn": 0.0}, "cells": [{"contact_face": "(0001)", "contact_strains_percent": [-2.8, -4.8], "area_angstrom2": 55.4, "formula": "B96N96Zn60", "electron_barrier_eV": 1.91, "hole_barrier_eV": 3.87, "interface_energy_J_per_m2": 3.32, "k_mesh": [6, 2, 1], "largest_force_eV_per_angstrom": 0.348, "relaxation_settled": true, "thickest_mixed_layer_angstrom": 0.0, "contact_atoms": 60, "contact_atoms_over_3.6_angstrom_from_the_semiconductors": 40, "structure_from_the_learned_potential": {"lattice_angstrom": [[2.555, 3.613, 0.0], [-10.22, 7.227, 0.0], [-6.291, 2.328, 38.149]], "species": ["Zn", "Zn", "Zn", "Zn", "Zn", "Zn", "Zn", "Zn", "Zn", "Zn", "Zn", "Zn", "Zn", "Zn", "Zn", "Zn", "Zn", "Zn", "Zn", "Zn", "N", "N", "N", "N", "N", "N", "B", "B", "B", "B", "B", "B", "N", "N", "N", "B", "N", "N", "N", "B", "B", "B", "B", "B", "N", "N", "N", "N", "N", "N", "B", "B", "B", "B", "B", "B", "B", "B", "B", "N", "B", "N", "N", "B", "N", "N", "N", "B", "N", "N", "B", "B", "N", "N", "N", "B", "B", "B", "B", "N", "N", "N", "N", "N", "N", "N", "B", "B", "B", "B", "B", "B", "N", "N", "N", "N", "N", "N", "B", "B", "B", "B", "B", "B", "N", "N", "N", "N", "N", "N", "B", "B", "B", "B", "B", "B", "N", "N", "N", "N", "N", "N", "B", "B", "B", "B", "B", "B", "N", "N", "N", "N", "N", "N", "B", "B", "B", "B", "B", "B", "N", "N", "N", "N", "N", "N", "B", "B", "B", "B", "B", "B", "B", "N", "N", "B", "B", "B", "B", "N", "N", "N", "B", "N", "B", "B", "N", "B", "B", "B", "N", "N", "N", "N", "B", "N", "B", "B", "B", "B", "B", "B", "N", "N", "N", "N", "N", "N", "B", "B", "B", "B", "B", "B", "N", "N", "N", "N", "N", "N", "B", "B", "B", "B", "B", "B", "N", "N", "N", "N", "N", "N", "Zn", "Zn", "Zn", "Zn", "Zn", "Zn", "Zn", "Zn", "Zn", "Zn", "Zn", "Zn", "Zn", "Zn", "Zn", "Zn", "Zn", "Zn", "Zn", "Zn", "Zn", "Zn", "Zn", "Zn", "Zn", "Zn", "Zn", "Zn", "Zn", "Zn", "Zn", "Zn", "Zn", "Zn", "Zn", "Zn", "Zn", "Zn", "Zn", "Zn"], "cartesian_positions_angstrom": [[-3.036, 5.036, -15.279], [-1.348, 1.143, -15.103], [-7.184, 7.994, -15.239], [-7.414, 5.418, -15.303], [-5.357, 3.962, -15.236], [1.001, 2.218, -14.803], [-5.117, 6.497, -15.004], [-9.475, 6.907, -14.957], [-1.061, 3.642, -14.793], [-3.382, 2.595, -14.456], [-6.204, 8.957, -12.779], [-4.364, 4.849, -12.738], [-8.482, 7.91, -12.624], [-4.163, 7.479, -12.685], [-0.327, 2.06, -12.392], [-0.076, 4.572, -12.441], [-6.459, 6.398, -12.398], [-2.246, 6.035, -11.924], [2.101, 3.17, -11.749], [-2.373, 3.468, -11.72], [-7.669, 9.839, -9.61], [-2.541, 6.229, -9.594], [-2.542, 2.634, -9.601], [-7.658, 6.23, -9.58], [-5.11, 6.233, -9.586], [0.002, 2.61, -9.552], [-1.268, 5.558, -9.349], [-3.838, 5.574, -9.349], [-6.371, 9.177, -9.346], [-6.383, 5.572, -9.336], [1.272, 1.945, -9.328], [-1.267, 1.946, -9.334], [-6.39, 8.084, -8.329], [-3.827, 4.476, -8.333], [-1.265, 4.472, -8.329], [-5.103, 3.605, -8.315], [-3.83, 8.084, -8.328], [-8.941, 8.074, -8.333], [1.28, 4.463, -8.326], [-5.107, 7.201, -8.319], [-7.663, 7.197, -8.314], [0.008, 3.584, -8.299], [2.555, 3.591, -8.31], [-2.552, 3.603, -8.308], [-2.549, 6.308, -7.028], [-7.663, 9.915, -7.027], [-7.663, 6.3, -7.018], [-5.109, 6.304, -7.017], [-2.541, 2.698, -7.024], [0.006, 2.683, -7.013], [-6.385, 5.41, -6.984], [-3.828, 5.418, -6.99], [1.283, 1.79, -6.987], [-6.384, 9.019, -6.983], [-1.268, 5.418, -6.985], [-1.269, 1.791, -6.983], [-7.667, 7.214, -5.732], [-0.001, -0.014, -5.728], [-5.113, 7.216, -5.729], [-1.282, 0.884, -5.743], [-5.11, 3.608, -5.731], [-8.945, 8.112, -5.748], [-3.831, 4.508, -5.75], [-2.55, 3.611, -5.731], [-1.27, 4.507, -5.742], [-6.391, 4.503, -5.743], [-6.392, 8.111, -5.744], [0.0, 3.596, -5.729], [-2.556, 2.708, -4.472], [-7.668, 9.924, -4.468], [-6.386, 9.029, -4.458], [-3.829, 5.42, -4.456], [-7.67, 6.32, -4.47], [-5.108, 6.317, -4.469], [-2.548, 6.316, -4.472], [1.274, 1.8, -4.458], [-1.279, 1.804, -4.457], [-6.39, 5.424, -4.456], [-1.273, 5.418, -4.452], [-0.002, 2.704, -4.466], [-6.387, 8.13, -3.194], [-3.832, 4.517, -3.194], [-6.387, 4.517, -3.194], [-1.278, 4.517, -3.194], [-8.942, 8.13, -3.194], [-1.278, 0.903, -3.194], [-7.665, 7.227, -3.194], [-5.11, 3.613, -3.194], [-5.11, 7.227, -3.194], [-2.555, 3.613, -3.194], [-10.22, 7.227, -3.194], [0.0, 3.613, -3.194], [-7.665, 6.323, -1.916], [-2.555, 6.323, -1.916], [-5.11, 6.323, -1.916], [-2.555, 2.71, -1.916], [-7.665, 9.936, -1.916], [0.0, 2.71, -1.916], [-6.387, 9.033, -1.916], [-3.832, 5.42, -1.916], [-6.387, 5.42, -1.916], [-1.278, 5.42, -1.916], [1.278, 1.807, -1.916], [-1.278, 1.807, -1.916], [-6.387, 8.13, -0.639], [-3.832, 4.517, -0.639], [-6.387, 4.517, -0.639], [-1.278, 4.517, -0.639], [-8.942, 8.13, -0.639], [-1.278, 0.903, -0.639], [-7.665, 7.227, -0.639], [-5.11, 3.613, -0.639], [-5.11, 7.227, -0.639], [-2.555, 3.613, -0.639], [0.0, 0.0, -0.639], [0.0, 3.613, -0.639], [-7.665, 6.323, 0.639], [-2.555, 6.323, 0.639], [-5.11, 6.323, 0.639], [-2.555, 2.71, 0.639], [-7.665, 9.936, 0.639], [0.0, 2.71, 0.639], [-6.387, 9.033, 0.639], [-3.832, 5.42, 0.639], [-6.387, 5.42, 0.639], [-1.278, 5.42, 0.639], [-8.942, 9.033, 0.639], [-1.278, 1.807, 0.639], [-6.387, 8.13, 1.916], [-3.832, 4.517, 1.916], [-6.387, 4.517, 1.916], [-1.278, 4.517, 1.916], [-8.942, 8.13, 1.916], [-1.278, 0.903, 1.916], [-7.665, 7.227, 1.916], [-5.11, 3.613, 1.916], [-5.11, 7.227, 1.916], [-2.555, 3.613, 1.916], [-10.22, 7.227, 1.916], [0.0, 3.613, 1.916], [-7.665, 6.323, 3.194], [-2.555, 6.323, 3.194], [-5.11, 6.323, 3.194], [-2.555, 2.71, 3.194], [-7.665, 9.936, 3.194], [0.0, 2.71, 3.194], [-6.387, 9.033, 3.194], [-3.832, 5.42, 3.194], [-6.387, 5.42, 3.194], [-1.278, 5.42, 3.194], [1.278, 1.807, 3.194], [-1.278, 1.807, 3.194], [-2.555, 3.615, 4.455], [-8.942, 8.126, 4.471], [-1.277, 0.898, 4.473], [-0.003, 3.614, 4.458], [-7.662, 7.224, 4.462], [0.003, -0.002, 4.457], [-5.109, 7.23, 4.458], [-1.279, 4.516, 4.468], [-3.832, 4.515, 4.469], [-6.388, 8.131, 4.476], [-5.109, 3.615, 4.457], [-6.387, 4.516, 4.469], [1.284, 1.803, 5.729], [-1.275, 1.805, 5.733], [-2.552, 2.701, 5.741], [-3.837, 5.413, 5.732], [-1.276, 5.42, 5.728], [-6.386, 9.028, 5.74], [0.005, 2.696, 5.742], [-7.662, 9.926, 5.747], [-7.668, 6.314, 5.756], [-2.56, 6.308, 5.739], [-6.387, 5.418, 5.728], [-5.112, 6.316, 5.746], [-7.664, 7.222, 6.993], [-2.558, 3.61, 6.986], [-0.0, 3.616, 6.974], [0.002, -0.0, 6.981], [-5.114, 3.603, 6.984], [-5.111, 7.222, 6.99], [-3.839, 4.504, 7.017], [-8.942, 8.116, 7.015], [-1.278, 4.505, 7.011], [-1.275, 0.892, 7.024], [-6.391, 4.505, 7.014], [-6.391, 8.116, 7.034], [-1.272, 1.808, 8.299], [-1.276, 5.402, 8.311], [-6.396, 9.023, 8.312], [1.276, 1.792, 8.307], [-3.837, 5.403, 8.32], [-6.392, 5.398, 8.317], [0.006, 2.68, 8.318], [-2.552, 2.668, 8.326], [-7.673, 6.272, 8.332], [-2.554, 6.279, 8.327], [-7.67, 9.896, 8.325], [-5.12, 6.286, 8.333], [-7.683, 7.365, 9.33], [0.006, 0.156, 9.324], [-5.114, 3.771, 9.333], [-2.562, 3.773, 9.337], [-0.005, 3.772, 9.334], [-5.106, 7.377, 9.348], [-8.945, 8.043, 9.562], [-1.276, 4.428, 9.573], [-3.837, 4.429, 9.574], [-3.838, 8.042, 9.584], [1.283, 4.451, 9.588], [-6.407, 8.037, 9.61], [-1.095, 1.571, 11.691], [-6.772, 8.521, 11.776], [-0.852, 4.085, 12.248], [-5.16, 4.539, 12.356], [-9.257, 7.393, 12.393], [1.227, 2.692, 12.504], [-2.871, 5.603, 12.556], [-3.104, 2.992, 12.606], [-7.188, 6.057, 12.757], [-4.896, 7.069, 12.778], [-8.208, 8.436, 14.596], [-2.127, 4.132, 14.836], [-6.468, 4.506, 15.001], [-0.33, 0.142, 15.034], [-2.363, 1.58, 14.85], [-4.162, 5.586, 15.184], [-8.535, 5.938, 15.235], [-0.065, 2.668, 15.095], [-6.242, 7.035, 15.376], [-4.401, 3.017, 15.334], [-2.997, 3.034, 18.005], [-0.743, 4.159, 17.367], [-5.085, 4.49, 17.514], [-2.784, 5.564, 17.897], [-7.13, 5.948, 17.885], [-4.812, 7.028, 17.865], [-9.157, 7.431, 17.418], [-6.886, 8.504, 17.784], [-0.988, 1.611, 17.449], [1.307, 2.729, 18.02], [-2.356, 4.319, 20.432], [-2.605, 1.778, 20.581], [-4.389, 5.748, 20.719], [-4.689, 3.263, 20.195], [-6.387, 7.189, 20.232], [-6.692, 4.702, 20.87], [-8.455, 8.629, 20.527], [-8.71, 6.111, 20.311], [-0.33, 2.844, 20.106], [-0.57, 0.325, 20.55]]}, "structure_relaxed_in_r2scan": {"lattice_angstrom": [[2.555, 3.613, 0.0], [-10.22, 7.227, 0.0], [-6.219, 2.378, 38.244]], "species": ["Zn", "Zn", "Zn", "Zn", "Zn", "Zn", "Zn", "Zn", "Zn", "Zn", "Zn", "Zn", "Zn", "Zn", "Zn", "Zn", "Zn", "Zn", "Zn", "Zn", "N", "N", "N", "N", "N", "N", "B", "B", "B", "B", "B", "B", "N", "N", "N", "B", "N", "N", "N", "B", "B", "B", "B", "B", "N", "N", "N", "N", "N", "N", "B", "B", "B", "B", "B", "B", "B", "B", "B", "N", "B", "N", "N", "B", "N", "N", "N", "B", "N", "N", "B", "B", "N", "N", "N", "B", "B", "B", "B", "N", "N", "N", "N", "N", "N", "N", "B", "B", "B", "B", "B", "B", "N", "N", "N", "N", "N", "N", "B", "B", "B", "B", "B", "B", "N", "N", "N", "N", "N", "N", "B", "B", "B", "B", "B", "B", "N", "N", "N", "N", "N", "N", "B", "B", "B", "B", "B", "B", "N", "N", "N", "N", "N", "N", "B", "B", "B", "B", "B", "B", "N", "N", "N", "N", "N", "N", "B", "B", "B", "B", "B", "B", "B", "N", "N", "B", "B", "B", "B", "N", "N", "N", "B", "N", "B", "B", "N", "B", "B", "B", "N", "N", "N", "N", "B", "N", "B", "B", "B", "B", "B", "B", "N", "N", "N", "N", "N", "N", "B", "B", "B", "B", "B", "B", "N", "N", "N", "N", "N", "N", "B", "B", "B", "B", "B", "B", "N", "N", "N", "N", "N", "N", "Zn", "Zn", "Zn", "Zn", "Zn", "Zn", "Zn", "Zn", "Zn", "Zn", "Zn", "Zn", "Zn", "Zn", "Zn", "Zn", "Zn", "Zn", "Zn", "Zn", "Zn", "Zn", "Zn", "Zn", "Zn", "Zn", "Zn", "Zn", "Zn", "Zn", "Zn", "Zn", "Zn", "Zn", "Zn", "Zn", "Zn", "Zn", "Zn", "Zn"], "cartesian_positions_angstrom": [[-2.98, 4.964, -15.268], [-1.235, 1.026, -15.217], [-7.099, 7.888, -15.267], [-7.346, 5.344, -15.299], [-5.287, 3.894, -15.24], [1.072, 2.107, -15.126], [-5.024, 6.424, -15.142], [-9.399, 6.806, -15.082], [-0.97, 3.549, -15.013], [-3.262, 2.467, -14.93], [-6.236, 9.029, -12.73], [-4.442, 5.044, -12.673], [-8.524, 7.956, -12.595], [-4.19, 7.59, -12.694], [-0.354, 2.172, -12.5], [-0.116, 4.701, -12.523], [-6.501, 6.505, -12.821], [-2.186, 6.157, -12.295], [1.955, 3.266, -12.459], [-2.413, 3.615, -12.228], [-7.672, 9.884, -9.555], [-2.559, 6.273, -9.553], [-2.558, 2.652, -9.554], [-7.668, 6.275, -9.55], [-5.108, 6.275, -9.553], [-0.002, 2.65, -9.544], [-1.284, 5.594, -9.369], [-3.837, 5.603, -9.364], [-6.391, 9.224, -9.361], [-6.388, 5.612, -9.36], [1.275, 1.986, -9.357], [-1.278, 1.984, -9.363], [-6.389, 8.12, -8.325], [-3.835, 4.502, -8.326], [-1.282, 4.499, -8.323], [-5.114, 3.629, -8.347], [-3.836, 8.122, -8.321], [-8.946, 8.115, -8.315], [1.28, 4.502, -8.317], [-5.111, 7.242, -8.351], [-7.667, 7.241, -8.347], [-0.0, 3.628, -8.349], [2.554, 3.622, -8.347], [-2.559, 3.619, -8.346], [-2.557, 6.327, -7.013], [-7.667, 9.942, -7.011], [-7.666, 6.332, -7.011], [-5.111, 6.332, -7.014], [-2.559, 2.708, -7.011], [-0.001, 2.721, -7.01], [-6.389, 5.432, -7.005], [-3.837, 5.425, -7.012], [1.274, 1.815, -7.002], [-6.388, 9.041, -7.006], [-1.282, 5.418, -7.01], [-1.274, 1.814, -7.004], [-7.666, 7.229, -5.745], [-0.005, 0.0, -5.746], [-5.108, 7.227, -5.746], [-1.28, 0.904, -5.738], [-5.113, 3.616, -5.745], [-8.947, 8.127, -5.742], [-3.832, 4.517, -5.745], [-2.557, 3.609, -5.745], [-1.282, 4.514, -5.739], [-6.388, 4.52, -5.742], [-6.386, 8.127, -5.744], [-0.001, 3.616, -5.743], [-2.558, 2.708, -4.462], [-7.666, 9.937, -4.465], [-6.386, 9.035, -4.471], [-3.832, 5.421, -4.469], [-7.662, 6.324, -4.465], [-5.108, 6.325, -4.464], [-2.552, 6.323, -4.465], [1.276, 1.808, -4.469], [-1.279, 1.809, -4.466], [-6.384, 5.422, -4.467], [-1.278, 5.419, -4.468], [-0.002, 2.711, -4.464], [-6.387, 8.13, -3.194], [-3.832, 4.517, -3.194], [-6.387, 4.517, -3.194], [-1.278, 4.517, -3.194], [-8.942, 8.13, -3.194], [-1.278, 0.903, -3.194], [-7.665, 7.227, -3.194], [-5.11, 3.613, -3.194], [-5.11, 7.227, -3.194], [-2.555, 3.613, -3.194], [-10.22, 7.227, -3.194], [0.0, 3.613, -3.194], [-7.665, 6.323, -1.916], [-2.555, 6.323, -1.916], [-5.11, 6.323, -1.916], [-2.555, 2.71, -1.916], [-7.665, 9.936, -1.916], [0.0, 2.71, -1.916], [-6.387, 9.033, -1.916], [-3.832, 5.42, -1.916], [-6.387, 5.42, -1.916], [-1.278, 5.42, -1.916], [1.278, 1.807, -1.916], [-1.278, 1.807, -1.916], [-6.387, 8.13, -0.639], [-3.832, 4.517, -0.639], [-6.387, 4.517, -0.639], [-1.278, 4.517, -0.639], [-8.942, 8.13, -0.639], [-1.278, 0.903, -0.639], [-7.665, 7.227, -0.639], [-5.11, 3.613, -0.639], [-5.11, 7.227, -0.639], [-2.555, 3.613, -0.639], [0.0, 0.0, -0.639], [0.0, 3.613, -0.639], [-7.665, 6.323, 0.639], [-2.555, 6.323, 0.639], [-5.11, 6.323, 0.639], [-2.555, 2.71, 0.639], [-7.665, 9.936, 0.639], [0.0, 2.71, 0.639], [-6.387, 9.033, 0.639], [-3.832, 5.42, 0.639], [-6.387, 5.42, 0.639], [-1.278, 5.42, 0.639], [-8.942, 9.033, 0.639], [-1.278, 1.807, 0.639], [-6.387, 8.13, 1.916], [-3.832, 4.517, 1.916], [-6.387, 4.517, 1.916], [-1.278, 4.517, 1.916], [-8.942, 8.13, 1.916], [-1.278, 0.903, 1.916], [-7.665, 7.227, 1.916], [-5.11, 3.613, 1.916], [-5.11, 7.227, 1.916], [-2.555, 3.613, 1.916], [-10.22, 7.227, 1.916], [0.0, 3.613, 1.916], [-7.665, 6.323, 3.194], [-2.555, 6.323, 3.194], [-5.11, 6.323, 3.194], [-2.555, 2.71, 3.194], [-7.665, 9.936, 3.194], [0.0, 2.71, 3.194], [-6.387, 9.033, 3.194], [-3.832, 5.42, 3.194], [-6.387, 5.42, 3.194], [-1.278, 5.42, 3.194], [1.278, 1.807, 3.194], [-1.278, 1.807, 3.194], [-2.551, 3.613, 4.468], [-8.944, 8.13, 4.466], [-1.279, 0.905, 4.466], [0.0, 3.615, 4.466], [-7.665, 7.23, 4.466], [-0.002, 0.003, 4.466], [-5.11, 7.228, 4.467], [-1.275, 4.517, 4.463], [-3.829, 4.515, 4.465], [-6.388, 8.129, 4.463], [-5.108, 3.613, 4.47], [-6.386, 4.515, 4.464], [1.276, 1.81, 5.744], [-1.276, 1.808, 5.746], [-2.554, 2.709, 5.742], [-3.829, 5.422, 5.745], [-1.276, 5.42, 5.744], [-6.388, 9.033, 5.742], [-0.001, 2.712, 5.738], [-7.664, 9.937, 5.738], [-7.667, 6.32, 5.735], [-2.551, 6.326, 5.747], [-6.386, 5.42, 5.745], [-5.108, 6.323, 5.74], [-7.666, 7.234, 6.998], [-2.554, 3.623, 7.004], [-0.001, 3.62, 7.006], [0.004, 0.006, 7.006], [-5.108, 3.627, 7.009], [-5.11, 7.237, 7.003], [-3.829, 4.527, 7.014], [-8.941, 8.138, 7.008], [-1.276, 4.522, 7.008], [-1.276, 0.906, 7.012], [-6.388, 4.525, 7.013], [-6.39, 8.136, 7.007], [-1.275, 1.817, 8.343], [-1.276, 5.439, 8.341], [-6.387, 9.044, 8.344], [1.281, 1.82, 8.346], [-3.83, 5.44, 8.348], [-6.39, 5.438, 8.346], [0.002, 2.696, 8.318], [-2.551, 2.697, 8.318], [-7.668, 6.311, 8.312], [-2.553, 6.316, 8.322], [-7.662, 9.924, 8.317], [-5.112, 6.313, 8.317], [-7.668, 7.409, 9.357], [0.005, 0.18, 9.366], [-5.11, 3.806, 9.361], [-2.552, 3.799, 9.362], [-0.005, 3.797, 9.365], [-5.11, 7.417, 9.355], [-8.942, 8.082, 9.547], [-1.278, 4.479, 9.544], [-3.829, 4.47, 9.547], [-3.835, 8.086, 9.549], [1.28, 4.467, 9.557], [-6.391, 8.077, 9.549], [-1.048, 1.564, 12.228], [-6.886, 8.442, 12.506], [-0.787, 4.088, 12.52], [-5.112, 4.465, 12.79], [-9.217, 7.355, 12.599], [1.261, 2.646, 12.485], [-2.827, 5.559, 12.594], [-3.078, 3.008, 12.595], [-7.151, 5.914, 12.575], [-4.863, 6.996, 12.76], [-8.367, 8.573, 14.992], [-2.218, 4.215, 15.061], [-6.576, 4.593, 15.179], [-0.441, 0.251, 15.2], [-2.472, 1.692, 15.066], [-4.251, 5.668, 15.235], [-8.625, 6.042, 15.188], [-0.174, 2.784, 15.165], [-6.329, 7.123, 15.2], [-4.509, 3.119, 15.318], [-3.064, 3.057, 17.884], [-0.78, 4.156, 17.623], [-5.114, 4.499, 17.627], [-2.82, 5.584, 17.955], [-7.156, 5.947, 17.72], [-4.855, 7.033, 17.782], [-9.206, 7.41, 17.695], [-6.918, 8.491, 17.624], [-1.028, 1.617, 17.579], [1.27, 2.706, 17.936], [-2.24, 4.245, 20.451], [-2.487, 1.708, 20.571], [-4.296, 5.692, 20.624], [-4.551, 3.165, 20.489], [-6.324, 7.133, 20.262], [-6.602, 4.626, 20.642], [-8.349, 8.563, 20.627], [-8.625, 6.046, 20.326], [-0.192, 2.785, 20.383], [-0.449, 0.265, 20.501]]}}, {"contact_face": "(10-10)", "contact_strains_percent": [6.8, 3.1], "area_angstrom2": 55.4, "formula": "B84N84Zn44", "electron_barrier_eV": 2.21, "hole_barrier_eV": 3.57, "interface_energy_J_per_m2": 3.38, "rough_electron_barriers_at_the_semiconductors_upper_and_lower_faces_from_the_field_in_its_middle_eV": [2.09, 2.33], "k_mesh": [6, 4, 1], "largest_force_eV_per_angstrom": 0.28, "relaxation_settled": true, "thickest_mixed_layer_angstrom": 0.0, "contact_atoms": 44, "contact_atoms_over_3.6_angstrom_from_the_semiconductors": 24, "structure_from_the_learned_potential": {"lattice_angstrom": [[5.11, 0.0, 0.0], [0.0, 10.84, 0.0], [1.234, -1.291, 31.121]], "species": ["Zn", "Zn", "Zn", "Zn", "Zn", "Zn", "Zn", "Zn", "Zn", "Zn", "Zn", "Zn", "N", "N", "N", "N", "N", "N", "B", "B", "B", "B", "B", "B", "N", "N", "N", "N", "N", "N", "B", "B", "B", "B", "B", "B", "N", "N", "N", "N", "N", "N", "B", "B", "B", "B", "B", "B", "N", "N", "N", "N", "N", "N", "B", "B", "B", "B", "B", "B", "N", "N", "N", "N", "N", "N", "B", "B", "B", "B", "B", "B", "N", "N", "N", "N", "N", "N", "B", "B", "B", "B", "B", "B", "N", "N", "N", "N", "N", "N", "B", "B", "B", "B", "B", "B", "N", "N", "N", "N", "N", "N", "B", "B", "B", "B", "B", "B", "N", "N", "N", "N", "N", "N", "B", "B", "B", "B", "B", "B", "N", "N", "N", "N", "N", "N", "B", "B", "B", "B", "B", "B", "B", "B", "B", "B", "B", "N", "N", "B", "N", "N", "N", "N", "B", "B", "B", "B", "B", "B", "N", "N", "N", "N", "N", "N", "B", "B", "B", "B", "B", "B", "N", "N", "N", "N", "N", "N", "B", "B", "B", "B", "B", "B", "N", "N", "N", "N", "N", "N", "Zn", "Zn", "Zn", "Zn", "Zn", "Zn", "Zn", "Zn", "Zn", "Zn", "Zn", "Zn", "Zn", "Zn", "Zn", "Zn", "Zn", "Zn", "Zn", "Zn", "Zn", "Zn", "Zn", "Zn", "Zn", "Zn", "Zn", "Zn", "Zn", "Zn", "Zn", "Zn"], "cartesian_positions_angstrom": [[5.154, 6.791, -11.89], [2.61, 6.861, -11.914], [5.121, 3.299, -11.792], [2.567, 3.27, -11.784], [5.074, 10.434, -11.547], [2.5, 10.431, -11.56], [3.829, 1.512, -10.416], [1.261, 1.525, -10.418], [1.266, 8.541, -10.436], [3.83, 8.575, -10.421], [3.848, 5.071, -10.489], [1.3, 5.086, -10.449], [3.835, 0.804, -8.324], [1.281, 0.801, -8.322], [3.838, 4.418, -8.332], [3.837, 8.004, -8.314], [1.283, 8.002, -8.316], [1.281, 4.413, -8.331], [2.56, 0.125, -8.087], [0.002, 0.122, -8.086], [2.561, 7.341, -8.062], [0.004, 7.343, -8.065], [5.113, 3.734, -8.08], [2.56, 3.738, -8.083], [5.113, 9.877, -7.074], [2.56, 9.877, -7.077], [5.112, 2.654, -7.062], [5.11, 6.262, -7.063], [2.559, 6.258, -7.059], [2.554, 2.658, -7.063], [3.838, 9.004, -7.031], [1.281, 9.003, -7.034], [1.278, 1.78, -7.028], [3.834, 1.781, -7.028], [3.836, 5.389, -7.026], [1.278, 5.386, -7.025], [3.834, 8.11, -5.754], [3.83, 0.881, -5.753], [3.834, 4.491, -5.755], [1.281, 4.488, -5.753], [1.278, 0.881, -5.754], [1.281, 8.107, -5.756], [2.555, -0.01, -5.712], [-0.001, -0.009, -5.71], [0.003, 3.6, -5.71], [5.114, 7.22, -5.712], [2.558, 7.218, -5.712], [2.558, 3.602, -5.709], [2.553, 9.921, -4.482], [5.11, 9.922, -4.478], [5.111, 2.696, -4.475], [2.553, 2.696, -4.479], [5.112, 6.31, -4.479], [2.552, 6.31, -4.479], [1.276, 9.022, -4.454], [3.832, 1.798, -4.453], [1.278, 5.41, -4.46], [1.278, 1.796, -4.452], [3.833, 9.025, -4.45], [3.832, 5.413, -4.457], [3.832, 4.517, -3.194], [3.832, 8.13, -3.194], [3.832, 0.903, -3.194], [1.278, 4.517, -3.194], [1.278, 8.13, -3.194], [1.278, 0.903, -3.194], [0.0, 7.227, -3.194], [0.0, 0.0, -3.194], [0.0, 3.613, -3.194], [2.555, 7.227, -3.194], [2.555, 0.0, -3.194], [2.555, 3.613, -3.194], [0.0, 6.323, -1.916], [0.0, 9.936, -1.916], [0.0, 2.71, -1.916], [2.555, 6.323, -1.916], [2.555, 9.936, -1.916], [2.555, 2.71, -1.916], [1.278, 9.033, -1.916], [1.278, 1.807, -1.916], [1.278, 5.42, -1.916], [3.832, 9.033, -1.916], [3.832, 1.807, -1.916], [3.832, 5.42, -1.916], [1.278, 8.13, -0.639], [1.278, 0.903, -0.639], [1.278, 4.517, -0.639], [3.832, 8.13, -0.639], [3.832, 0.903, -0.639], [3.832, 4.517, -0.639], [2.555, 0.0, -0.639], [2.555, 3.613, -0.639], [2.555, 7.227, -0.639], [5.11, 0.0, -0.639], [5.11, 3.613, -0.639], [5.11, 7.227, -0.639], [2.555, 9.936, 0.639], [2.555, 2.71, 0.639], [2.555, 6.323, 0.639], [0.0, 9.936, 0.639], [0.0, 2.71, 0.639], [0.0, 6.323, 0.639], [3.832, 1.807, 0.639], [3.832, 5.42, 0.639], [3.832, 9.033, 0.639], [1.278, 1.807, 0.639], [1.278, 5.42, 0.639], [1.278, 9.033, 0.639], [3.832, 0.903, 1.916], [3.832, 4.517, 1.916], [3.832, 8.13, 1.916], [1.278, 0.903, 1.916], [1.278, 4.517, 1.916], [1.278, 8.13, 1.916], [0.0, 3.613, 1.916], [0.0, 7.227, 1.916], [0.0, 0.0, 1.916], [2.555, 3.613, 1.916], [2.555, 7.227, 1.916], [2.555, 0.0, 1.916], [0.0, 2.71, 3.194], [0.0, 6.323, 3.194], [0.0, 9.936, 3.194], [2.555, 2.71, 3.194], [2.555, 6.323, 3.194], [2.555, 9.936, 3.194], [1.278, 5.42, 3.194], [1.278, 9.033, 3.194], [1.278, 1.807, 3.194], [3.832, 5.42, 3.194], [3.832, 9.033, 3.194], [3.832, 1.807, 3.194], [2.554, 3.601, 4.457], [2.558, -0.002, 4.451], [2.558, 7.222, 4.453], [5.108, -0.002, 4.453], [0.001, 3.601, 4.458], [3.832, 0.896, 4.477], [1.276, 0.889, 4.476], [5.111, 7.218, 4.457], [1.277, 4.501, 4.48], [3.831, 4.5, 4.477], [1.277, 8.119, 4.483], [3.836, 8.117, 4.476], [1.277, 1.798, 5.712], [3.831, 5.413, 5.709], [1.274, 5.411, 5.709], [3.837, 1.795, 5.721], [1.275, 9.029, 5.716], [3.834, 9.033, 5.701], [2.557, 2.69, 5.761], [2.552, 9.922, 5.751], [5.111, 9.923, 5.749], [0.001, 2.692, 5.752], [2.549, 6.304, 5.753], [5.11, 6.301, 5.754], [-0.007, -0.018, 7.024], [2.546, -0.011, 7.022], [2.555, 3.59, 7.039], [-0.003, 3.576, 7.045], [2.56, 7.204, 7.027], [0.002, 7.197, 7.027], [1.276, 4.459, 7.067], [1.269, 0.86, 7.061], [3.831, 4.456, 7.064], [3.824, 0.857, 7.075], [1.279, 8.068, 7.078], [3.839, 8.076, 7.066], [3.831, 5.535, 8.071], [1.28, 5.538, 8.07], [1.277, 9.161, 8.073], [3.833, 9.163, 8.066], [1.263, 1.949, 8.092], [3.84, 1.954, 8.092], [-0.001, 9.841, 8.312], [2.555, 9.844, 8.302], [-0.004, 2.622, 8.331], [5.113, 6.206, 8.334], [2.552, 6.216, 8.329], [2.552, 2.622, 8.37], [5.13, 10.629, 10.318], [2.552, 10.582, 10.306], [2.551, 6.878, 10.425], [5.11, 6.869, 10.41], [2.522, 3.258, 10.537], [-0.007, 3.21, 11.208], [3.846, 8.744, 11.582], [1.264, 8.727, 11.591], [1.295, 1.164, 12.064], [1.253, 5.267, 12.039], [3.849, 1.103, 12.016], [3.827, 5.266, 11.96], [-0.029, 10.011, 13.501], [2.517, 9.778, 13.608], [2.611, 7.144, 13.343], [2.7, 3.127, 13.078], [3.782, 1.012, 14.77], [4.225, 3.631, 15.113], [4.842, 6.086, 14.216], [3.849, 8.288, 15.344], [1.6, 2.62, 15.258], [2.008, 5.097, 14.778], [1.231, 7.974, 15.347], [1.186, 10.853, 15.514], [5.042, 2.111, 17.063], [5.266, 5.122, 16.887], [5.049, 7.704, 17.654], [4.815, 10.374, 17.563], [2.69, 3.935, 17.392], [2.611, 6.572, 17.1], [2.378, 9.272, 17.319], [2.577, 1.18, 17.234]]}, "structure_relaxed_in_r2scan": {"lattice_angstrom": [[5.11, 0.0, 0.0], [0.0, 10.84, 0.0], [1.272, -1.621, 30.648]], "species": ["Zn", "Zn", "Zn", "Zn", "Zn", "Zn", "Zn", "Zn", "Zn", "Zn", "Zn", "Zn", "N", "N", "N", "N", "N", "N", "B", "B", "B", "B", "B", "B", "N", "N", "N", "N", "N", "N", "B", "B", "B", "B", "B", "B", "N", "N", "N", "N", "N", "N", "B", "B", "B", "B", "B", "B", "N", "N", "N", "N", "N", "N", "B", "B", "B", "B", "B", "B", "N", "N", "N", "N", "N", "N", "B", "B", "B", "B", "B", "B", "N", "N", "N", "N", "N", "N", "B", "B", "B", "B", "B", "B", "N", "N", "N", "N", "N", "N", "B", "B", "B", "B", "B", "B", "N", "N", "N", "N", "N", "N", "B", "B", "B", "B", "B", "B", "N", "N", "N", "N", "N", "N", "B", "B", "B", "B", "B", "B", "N", "N", "N", "N", "N", "N", "B", "B", "B", "B", "B", "B", "B", "B", "B", "B", "B", "N", "N", "B", "N", "N", "N", "N", "B", "B", "B", "B", "B", "B", "N", "N", "N", "N", "N", "N", "B", "B", "B", "B", "B", "B", "N", "N", "N", "N", "N", "N", "B", "B", "B", "B", "B", "B", "N", "N", "N", "N", "N", "N", "Zn", "Zn", "Zn", "Zn", "Zn", "Zn", "Zn", "Zn", "Zn", "Zn", "Zn", "Zn", "Zn", "Zn", "Zn", "Zn", "Zn", "Zn", "Zn", "Zn", "Zn", "Zn", "Zn", "Zn", "Zn", "Zn", "Zn", "Zn", "Zn", "Zn", "Zn", "Zn"], "cartesian_positions_angstrom": [[5.103, 7.251, -11.491], [2.559, 7.248, -11.5], [5.108, 3.862, -11.714], [2.557, 3.869, -11.713], [5.114, 11.238, -11.382], [2.546, 11.24, -11.382], [3.83, 2.228, -9.933], [1.277, 2.261, -9.937], [1.278, 9.242, -10.181], [3.83, 9.275, -10.143], [3.835, 5.506, -10.146], [1.278, 5.509, -10.134], [3.832, 0.861, -8.265], [1.276, 0.86, -8.274], [3.83, 4.518, -8.304], [3.833, 8.092, -8.297], [1.279, 8.1, -8.287], [1.275, 4.514, -8.298], [2.553, 0.13, -8.152], [-0.001, 0.133, -8.146], [2.553, 7.37, -8.13], [0.004, 7.37, -8.13], [5.107, 3.674, -8.3], [2.553, 3.673, -8.298], [5.109, 9.922, -7.038], [2.554, 9.922, -7.04], [5.107, 2.708, -7.038], [5.111, 6.32, -7.048], [2.56, 6.319, -7.048], [2.554, 2.706, -7.036], [3.831, 9.041, -7.034], [1.277, 9.041, -7.033], [1.275, 1.826, -7.034], [3.831, 1.824, -7.029], [3.836, 5.414, -7.066], [1.28, 5.418, -7.067], [3.834, 8.128, -5.744], [3.833, 0.901, -5.735], [3.832, 4.517, -5.755], [1.276, 4.52, -5.758], [1.281, 0.902, -5.738], [1.277, 8.132, -5.738], [2.557, 0.007, -5.728], [0.002, 0.01, -5.728], [0.0, 3.617, -5.757], [5.112, 7.225, -5.732], [2.554, 7.226, -5.734], [2.553, 3.617, -5.757], [2.556, 9.932, -4.466], [5.108, 9.932, -4.468], [5.107, 2.71, -4.469], [2.553, 2.71, -4.469], [5.111, 6.317, -4.469], [2.556, 6.32, -4.471], [1.277, 9.033, -4.467], [3.83, 1.81, -4.469], [1.279, 5.411, -4.481], [1.275, 1.81, -4.47], [3.832, 9.029, -4.47], [3.833, 5.412, -4.481], [3.832, 4.517, -3.194], [3.832, 8.13, -3.194], [3.832, 0.903, -3.194], [1.278, 4.517, -3.194], [1.278, 8.13, -3.194], [1.278, 0.903, -3.194], [0.0, 7.227, -3.194], [0.0, 0.0, -3.194], [0.0, 3.613, -3.194], [2.555, 7.227, -3.194], [2.555, 0.0, -3.194], [2.555, 3.613, -3.194], [0.0, 6.323, -1.916], [0.0, 9.936, -1.916], [0.0, 2.71, -1.916], [2.555, 6.323, -1.916], [2.555, 9.936, -1.916], [2.555, 2.71, -1.916], [1.278, 9.033, -1.916], [1.278, 1.807, -1.916], [1.278, 5.42, -1.916], [3.832, 9.033, -1.916], [3.832, 1.807, -1.916], [3.832, 5.42, -1.916], [1.278, 8.13, -0.639], [1.278, 0.903, -0.639], [1.278, 4.517, -0.639], [3.832, 8.13, -0.639], [3.832, 0.903, -0.639], [3.832, 4.517, -0.639], [2.555, 0.0, -0.639], [2.555, 3.613, -0.639], [2.555, 7.227, -0.639], [5.11, 0.0, -0.639], [5.11, 3.613, -0.639], [5.11, 7.227, -0.639], [2.555, 9.936, 0.639], [2.555, 2.71, 0.639], [2.555, 6.323, 0.639], [0.0, 9.936, 0.639], [0.0, 2.71, 0.639], [0.0, 6.323, 0.639], [3.832, 1.807, 0.639], [3.832, 5.42, 0.639], [3.832, 9.033, 0.639], [1.278, 1.807, 0.639], [1.278, 5.42, 0.639], [1.278, 9.033, 0.639], [3.832, 0.903, 1.916], [3.832, 4.517, 1.916], [3.832, 8.13, 1.916], [1.278, 0.903, 1.916], [1.278, 4.517, 1.916], [1.278, 8.13, 1.916], [0.0, 3.613, 1.916], [0.0, 7.227, 1.916], [0.0, 0.0, 1.916], [2.555, 3.613, 1.916], [2.555, 7.227, 1.916], [2.555, 0.0, 1.916], [0.0, 2.71, 3.194], [0.0, 6.323, 3.194], [0.0, 9.936, 3.194], [2.555, 2.71, 3.194], [2.555, 6.323, 3.194], [2.555, 9.936, 3.194], [1.278, 5.42, 3.194], [1.278, 9.033, 3.194], [1.278, 1.807, 3.194], [3.832, 5.42, 3.194], [3.832, 9.033, 3.194], [3.832, 1.807, 3.194], [2.553, 3.604, 4.483], [2.558, 0.012, 4.462], [2.552, 7.225, 4.467], [5.111, 0.005, 4.47], [0.0, 3.605, 4.478], [3.837, 0.908, 4.474], [1.277, 0.905, 4.471], [5.111, 7.225, 4.466], [1.278, 4.517, 4.474], [3.83, 4.514, 4.472], [1.276, 8.131, 4.474], [3.831, 8.124, 4.469], [1.275, 1.808, 5.766], [3.83, 5.413, 5.732], [1.277, 5.422, 5.73], [3.833, 1.816, 5.767], [1.277, 9.052, 5.726], [3.827, 9.045, 5.72], [2.55, 2.713, 5.766], [2.556, 9.94, 5.728], [5.103, 9.935, 5.743], [0.002, 2.711, 5.746], [2.557, 6.328, 5.743], [5.105, 6.324, 5.741], [0.007, 0.034, 7.04], [2.556, 0.032, 7.027], [2.549, 3.608, 7.079], [-0.003, 3.59, 7.085], [2.557, 7.237, 7.037], [-0.0, 7.232, 7.038], [1.272, 4.506, 7.039], [1.286, 0.902, 7.042], [3.829, 4.502, 7.043], [3.832, 0.898, 7.043], [1.278, 8.11, 7.049], [3.835, 8.113, 7.048], [3.833, 5.562, 8.08], [1.273, 5.569, 8.072], [1.278, 9.19, 8.104], [3.833, 9.185, 8.112], [1.257, 1.891, 8.343], [3.859, 1.895, 8.333], [-0.0, 9.876, 8.283], [2.557, 9.891, 8.267], [0.004, 2.711, 8.295], [5.108, 6.264, 8.287], [2.553, 6.264, 8.289], [2.558, 2.724, 8.333], [5.115, 11.443, 9.917], [2.556, 11.278, 9.917], [2.556, 7.038, 10.318], [5.114, 7.01, 10.34], [2.574, 3.514, 10.216], [0.009, 3.064, 12.668], [3.833, 9.022, 11.272], [1.276, 9.012, 11.285], [1.276, 0.84, 12.196], [1.266, 5.189, 11.714], [3.842, 0.834, 12.187], [3.878, 5.164, 11.657], [-0.01, 9.563, 13.461], [2.545, 9.603, 13.478], [2.64, 7.11, 12.984], [2.567, 2.989, 12.735], [3.82, 0.212, 15.128], [3.864, 3.24, 14.986], [5.053, 5.917, 13.923], [3.836, 7.839, 15.287], [1.276, 3.133, 14.983], [2.449, 5.467, 14.803], [1.229, 7.843, 15.259], [1.274, 11.048, 15.132], [5.102, 1.743, 16.79], [5.172, 4.927, 16.65], [5.078, 7.392, 17.668], [5.099, 9.82, 17.008], [2.611, 4.221, 17.16], [2.521, 6.828, 17.294], [2.544, 9.5, 16.998], [2.554, 1.619, 16.8]]}}], "notes_on_the_results": {"notes": ["in cell 2 the thin contact has sheared, changed its structure or lost its order, as most atoms in its middle have left its crystal's sites, and the interface energy includes what that gained", "the learned potential has this contact's own cell up to 12% from r²SCAN's, so its choice of cells, and the strain energy that the interface energy rests on, are less sure"]}, "run_times": ["structure search with the learned potential PET-MAD, 2 runs (212 to 252 atoms): 1,206 to 1,457 s each on 16 vCPUs (AMD EPYC).", "r²SCAN relaxation in our DFT code, 2 runs (212 to 252 atoms): 585 to 1,054 s each on 16 vCPUs (AMD EPYC, Intel Xeon).", "r²SCAN single point in our DFT code (252 atoms): 535 s on 16 vCPUs (AMD EPYC).", "r²SCAN single point in our DFT code (212 atoms): 280 s on 16 vCPUs (AMD EPYC)."]}